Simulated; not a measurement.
{"subject": "A step of wet etching: the Si–Si bond of SiH₃–SiH₃, attacked in water by F⁻, with 2 further water molecules", "context": "The cluster is a free molecule that stands for one site of silicon, with no lattice to hold it. The etchant is met in ammonium fluoride and buffered HF. Clusters and etchants are crossed systematically, so this needn't be a workable etch, and one step's rate isn't a film's etch rate.", "cluster_smiles": "[SiH3:1][SiH3:2]", "etchant_smiles": "[F-:3]", "numbered_atoms": "1 is the centre, 2 leaves it, and 3 or an atom like it attacks. Protons on N, O, S and halogens are free to move, so the names are of the starting forms.", "total_charge": -1, "method": {"search": "A learned potential (OrbMol-v2), with a correction for the solvent that we fitted to DFT, searched at random for the complexes, intermediates and saddles, with protons passing directly or by way of the other molecules. It kept only paths on which the named etchant breaks the named bond, though a water may bind the centre too, and which leave the cluster's other bonds whole. So an attack by another of the molecules, on another bond or on a capping group may be faster. Most of that search ran on a quicker network that we taught to copy the potential, which then refined the lowest. All structures are closed shells, so no path by way of radicals, or of the solid's own electrons and holes, was searched.", "structures_and_vibrations": "B3LYP-D4 in PySCF, in a C-PCM continuum of water with SMD's radii (but at least 2 Å for metals), then converged the lowest candidates, followed each saddle downhill to both its ends by relaxations in short steps, and gave the vibrations, by differences of its forces. Its basis is def2-SVP on H to F, and def2-TZVP on heavier atoms without the main groups' f functions, with diffuse functions on N, chalcogens and halogens. Every structure, vibration and energy here is from DFT or beyond. ", "energies": "Final energies are single points by PySCF, in the def2-TZVPD basis with density fitting, in SMD's continuum of water at 25 °C, with SMD18's radii for Br and I and at least 2 Å for each metal. Elements past Kr have def2's scalar-relativistic core potentials, and there is no other relativity, no spin–orbit coupling and no counterpoise correction. The second continuum is C-PCM, with 1.2 times the van der Waals radii (1.32 Å for H, and at least 2.4 Å for metals) and no surface tensions. The values in a vacuum are on the same structures. There most ions with two or more negative charges don't bind their last electrons, which only the basis holds in. CCSD(T) is a composite estimate of its basis limit in a vacuum, with ωB97M-V's solvation energy added: Hartree–Fock in quadruple zeta, MP2's correlation extrapolated from triple and quadruple zeta (both by PySCF), and Psi4's DLPNO-CCSD(T) less its local MP2 in triple zeta, with its normal cut-offs, but for a tight one on pairs and looser ones on triples. The bases are jun-cc-pV(n+d)Z for H, B to F and Al to Cl, cc-pwCVnZ for the d block, and aug-cc-pwCVnZ less its highest diffuse shell for the heavier p block, with core potentials from Cu on. The d block's outer cores and the heavier p block's d shells are correlated, and other cores are frozen. On 14 small reactions of ours, the local approximation was 0.014 eV (0.6% of their mean size) from canonical CCSD(T) on average, and at most 0.04 eV (3%), and bound every complex a little too weakly.", "charges_and_bond_orders": "Charges, Wiberg's bond orders (both in intrinsic atomic orbitals) and frontier levels are ωB97M-V's in SMD. Atoms are numbered by their lines in that point's own structure, and angles are in degrees.", "free_energies": "A free energy adds to each method's energy the zero-point and thermal terms of a rigid rotor and harmonic oscillator, with Grimme's free-rotor entropy for soft modes, at 1 mol/L. Each state is the lowest arrangement that was found for it, with no symmetry number or entropy of conformers, so values are for one bond. Changes of conformer and of hydrogen bonds, the moves of protons away from an intermediate's centre or within the reactants' and products' complexes, and a metal's uptake of water are all taken to be fast.", "barriers_and_rates": "The barrier is the largest rise in free energy along the path, from the separate reactants, their complex, or any intermediate that is reached before that rise's top. B3LYP-D4, with estimated thermal terms, judges which minima off the path are so reached. But where such a minimum seemed deep enough to raise the barrier, and its way in lay within about 30 kJ/mol of that top, ωB97M-V at 25 °C settles it for all methods. Every method's barrier is along the path that is lowest by ωB97M-V, which needn't be its own lowest. Rates are Eyring's, with no tunnelling or recrossing. The continuum is that of pure water at 25 °C at every temperature, which is a rough stand-in for a hot or concentrated bath, and its own entropy is counted in the energy. Bringing molecules together costs a gas's entropy here, so a barrier from the separate reactants probably grows too fast with temperature, by roughly 15 kJ/mol in 100 K, and these rates give no reliable activation energy."}, "known_errors": "These calculations missed their check against measurements, in every method. On 31 measured rates of molecules in water, ωB97M-V's barriers are 13 kJ/mol (17%) off on average, which is over a hundredfold in rate. It orders 49 of 53 clearly different pairs of molecules' rates rightly, but its differences are about as far off as the measured ones are large. Against 19 etch rates of Si, Ge and their compounds, each taken as one site's barrier, it's 27 kJ/mol (30%) off, and orders only 16 of 21 clear pairs rightly, so it doesn't predict selectivities. Its 22 activation energies are 30 kJ/mol (51%) too low on average. No molecule tested an oxidation, fluoride's attack on Si, or any bond of Si or Ge but Si–O, and nothing tested HfO₂, ZrO₂, a low-k film or any III–V compound but AlN. For Si–Si and Si–H bonds, ωB97M-V's barriers are 4 kJ/mol (5%) off on average against five etch rates of silicon, in baths with no oxidant. In our own tests, three new searches in place of the one, with an earlier and less thorough way of following them up, moved 102 barriers by 4 kJ/mol (6%) on average, 13 of them by over 10, and by at most 26. Converging and vibrating the structures again in a triple-zeta basis on every atom moved 21 smaller cases' barriers by 1.2 kJ/mol (1.4%) on average, and by at most 4. The forces leave out the grid's response. Adding it, on a finer grid, moved 34 structures' free energies by 0.3 kJ/mol on average (0.4% of a typical barrier), and by at most 3.", "separate_reactants": {"about": "The zero of every level is the cluster alone at 1 mol/L, and the etchant together with its waters at 1 mol/L, each in the continuum.", "cluster": {"centre": "Si1", "centre's_charge": 0.39, "centre's_neighbours": [{"atoms": "Si1–Si2", "group": "SiH₃, which leaves", "length_ang": 2.348, "bond_order": 1.01, "charge": 0.39}, {"atoms": "Si1–H3", "group": "H", "length_ang": 1.487, "bond_order": 0.96, "charge": -0.13, "angle_from_the_leaving_atom": 110}, {"atoms": "Si1–H4", "group": "H", "length_ang": 1.487, "bond_order": 0.96, "charge": -0.13, "angle_from_the_leaving_atom": 110}, {"atoms": "Si1–H5", "group": "H", "length_ang": 1.487, "bond_order": 0.96, "charge": -0.13, "angle_from_the_leaving_atom": 110}], "highest_filled_eV": -10.248, "lowest_empty_eV": 1.155}, "etchant_with_its_waters": {"molecules": "F⁻ + 2 H₂O", "highest_filled_eV": -10.877, "imaginary_modes_counted_as_real_per_cm": ["32i"]}}, "mechanism": "associative: the centre takes a new group, and the bond breaks afterwards", "lowest_path_found": [{"point": "the reactants' complex", "molecules": "Si₂H₆ + F⁻ + 2 H₂O", "free_energy_at_25_C_kJ_per_mol": {"ωB97M-V": 28.2, "PBE0-D3(BJ)": 32.2, "r²SCAN-D4": 27.7, "LC-ωPBE-D3(BJ)": 32.3, "CCSD(T)": 31.5, "ωB97M-V in C-PCM": 32.1}, "energy_without_thermal_terms_by_ωB97M-V_kJ_per_mol": -19.7, "centre": "Si1", "centre's_charge": 0.4, "centre's_neighbours": [{"atoms": "Si1–Si2", "group": "SiH₃, which leaves", "length_ang": 2.343, "bond_order": 1.01, "charge": 0.41}, {"atoms": "Si1–H6", "group": "H", "length_ang": 1.494, "bond_order": 0.94, "charge": -0.16, "angle_from_the_leaving_atom": 110}, {"atoms": "Si1–H7", "group": "H", "length_ang": 1.485, "bond_order": 0.96, "charge": -0.14, "angle_from_the_leaving_atom": 112}, {"atoms": "Si1–H8", "group": "H", "length_ang": 1.485, "bond_order": 0.96, "charge": -0.14, "angle_from_the_leaving_atom": 112}]}, {"point": "saddle 1", "what": "Between the two ends of its descents, Si1–F3 forms.", "unstable_mode_per_cm": "65i", "that_mode_mostly_changes": ["Si1–F3"], "free_energy_at_25_C_kJ_per_mol": {"ωB97M-V": 42.2, "PBE0-D3(BJ)": 47.3, "r²SCAN-D4": 42.8, "LC-ωPBE-D3(BJ)": 50.2, "CCSD(T)": 49.0, "ωB97M-V in C-PCM": 39.8}, "energy_without_thermal_terms_by_ωB97M-V_kJ_per_mol": -12.0, "centre": "Si1", "centre's_charge": 0.52, "centre's_neighbours": [{"atoms": "Si1–Si2", "group": "SiH₃, which leaves", "length_ang": 2.35, "bond_order": 0.98, "charge": 0.34}, {"atoms": "Si1–F3", "group": "F", "length_ang": 2.019, "bond_order": 0.22, "charge": -0.71, "hydrogen_bonds_accepted": 1, "angle_from_the_leaving_atom": 84}, {"atoms": "Si1–H6", "group": "H", "length_ang": 1.546, "bond_order": 0.83, "charge": -0.27, "angle_from_the_leaving_atom": 96}, {"atoms": "Si1–H7", "group": "H", "length_ang": 1.491, "bond_order": 0.93, "charge": -0.17, "angle_from_the_leaving_atom": 120}, {"atoms": "Si1–H8", "group": "H", "length_ang": 1.491, "bond_order": 0.93, "charge": -0.17, "angle_from_the_leaving_atom": 119}]}, {"point": "intermediate 1", "what": "an adduct", "molecules": "Si₂H₆F⁻ + 2 H₂O", "free_energy_at_25_C_kJ_per_mol": {"ωB97M-V": 37.4, "PBE0-D3(BJ)": 41.7, "r²SCAN-D4": 37.9, "LC-ωPBE-D3(BJ)": 45.6, "CCSD(T)": 43.9, "ωB97M-V in C-PCM": 34.9}, "energy_without_thermal_terms_by_ωB97M-V_kJ_per_mol": -15.3, "centre": "Si1", "centre's_charge": 0.55, "centre's_neighbours": [{"atoms": "Si1–Si2", "group": "SiH₃, which leaves", "length_ang": 2.349, "bond_order": 0.98, "charge": 0.33}, {"atoms": "Si1–F3", "group": "F", "length_ang": 1.94, "bond_order": 0.25, "charge": -0.7, "hydrogen_bonds_accepted": 1, "angle_from_the_leaving_atom": 90}, {"atoms": "Si1–H6", "group": "H", "length_ang": 1.492, "bond_order": 0.92, "charge": -0.18, "angle_from_the_leaving_atom": 120}, {"atoms": "Si1–H7", "group": "H", "length_ang": 1.492, "bond_order": 0.92, "charge": -0.18, "angle_from_the_leaving_atom": 120}, {"atoms": "Si1–H8", "group": "H", "length_ang": 1.56, "bond_order": 0.8, "charge": -0.28, "angle_from_the_leaving_atom": 90}]}, {"point": "held point 1", "what": "No lower saddle was found for this part, in which Si1–Si2 breaks. In its place this is the structure relaxed with Si1–Si2 held apart, from which DFT falls to the bonded side when it's let go.", "force_left_on_that_bond_eV_per_ang": 0.14, "free_energy_at_25_C_kJ_per_mol": {"ωB97M-V": 63.9, "PBE0-D3(BJ)": 74.8, "r²SCAN-D4": 71.6, "LC-ωPBE-D3(BJ)": 89.2, "CCSD(T)": 69.1, "ωB97M-V in C-PCM": 61.7}, "energy_without_thermal_terms_by_ωB97M-V_kJ_per_mol": 24.8, "note": "By ωB97M-V, with the thermal terms, it lies under a neighbouring minimum, and so is no barrier from that side.", "centre": "Si1", "centre's_charge": 1.07, "centre's_neighbours": [{"atoms": "Si1–Si2", "group": "SiH₃, which leaves", "length_ang": 3.815, "bond_order": 0.08, "charge": -0.29}, {"atoms": "Si1–F3", "group": "F", "length_ang": 1.642, "bond_order": 0.59, "charge": -0.61, "hydrogen_bonds_accepted": 0, "angle_from_the_leaving_atom": 169}, {"atoms": "Si1–H6", "group": "H", "length_ang": 1.475, "bond_order": 0.92, "charge": -0.17, "angle_from_the_leaving_atom": 82}, {"atoms": "Si1–H7", "group": "H", "length_ang": 1.477, "bond_order": 0.92, "charge": -0.17, "angle_from_the_leaving_atom": 63}, {"atoms": "Si1–H8", "group": "H", "length_ang": 1.475, "bond_order": 0.92, "charge": -0.17, "angle_from_the_leaving_atom": 78}]}, {"point": "intermediate 2", "what": "an intermediate with the bond broken and a new group on the centre", "molecules": "SiH₃F + SiH₃⁻ + 2 H₂O", "free_energy_at_25_C_kJ_per_mol": {"ωB97M-V": 70.9, "PBE0-D3(BJ)": 83.2, "r²SCAN-D4": 78.4, "LC-ωPBE-D3(BJ)": 97.7, "CCSD(T)": 75.1, "ωB97M-V in C-PCM": 68.0}, "energy_without_thermal_terms_by_ωB97M-V_kJ_per_mol": 30.1, "centre": "Si1", "centre's_charge": 1.08, "centre's_neighbours": [{"atoms": "Si1–Si2", "group": "SiH₃, which leaves", "length_ang": 3.866, "bond_order": 0, "charge": -0.31}, {"atoms": "Si1–F3", "group": "F", "length_ang": 1.637, "bond_order": 0.6, "charge": -0.59, "hydrogen_bonds_accepted": 1, "angle_from_the_leaving_atom": 79}, {"atoms": "Si1–H6", "group": "H", "length_ang": 1.475, "bond_order": 0.92, "charge": -0.16, "angle_from_the_leaving_atom": 55}, {"atoms": "Si1–H7", "group": "H", "length_ang": 1.474, "bond_order": 0.92, "charge": -0.17, "angle_from_the_leaving_atom": 78}, {"atoms": "Si1–H8", "group": "H", "length_ang": 1.48, "bond_order": 0.92, "charge": -0.16, "angle_from_the_leaving_atom": 166}]}, {"point": "held point 2", "what": "No lower saddle was found for this part, in which Si1–O4 forms. In its place this is the structure relaxed with Si1–O4 held apart, from which DFT falls to the bonded side when it's let go.", "force_left_on_that_bond_eV_per_ang": 0.02, "free_energy_at_25_C_kJ_per_mol": {"ωB97M-V": 71.1, "PBE0-D3(BJ)": 83.6, "r²SCAN-D4": 79.5, "LC-ωPBE-D3(BJ)": 96.9, "CCSD(T)": 75.7, "ωB97M-V in C-PCM": 67.0}, "energy_without_thermal_terms_by_ωB97M-V_kJ_per_mol": 31.3, "centre": "Si1", "centre's_charge": 1.09, "centre's_neighbours": [{"atoms": "Si1–Si2", "group": "SiH₃, which leaves", "length_ang": 4.034, "bond_order": 0, "charge": -0.3}, {"atoms": "Si1–F3", "group": "F", "length_ang": 1.637, "bond_order": 0.6, "charge": -0.6, "hydrogen_bonds_accepted": 0, "angle_from_the_leaving_atom": 132}, {"atoms": "Si1–O4", "group": "OH₂", "length_ang": 3.369, "bond_order": 0, "charge": -0.79, "hydrogen_bonds_accepted": 1, "angle_from_the_leaving_atom": 52}, {"atoms": "Si1–H6", "group": "H", "length_ang": 1.477, "bond_order": 0.92, "charge": -0.17, "angle_from_the_leaving_atom": 120}, {"atoms": "Si1–H7", "group": "H", "length_ang": 1.475, "bond_order": 0.92, "charge": -0.17, "angle_from_the_leaving_atom": 67}, {"atoms": "Si1–H8", "group": "H", "length_ang": 1.475, "bond_order": 0.92, "charge": -0.17, "angle_from_the_leaving_atom": 48}]}, {"point": "intermediate 3", "what": "an intermediate with the bond broken and a new group on the centre", "molecules": "SiH₅OF + SiH₃⁻ + H₂O", "free_energy_at_25_C_kJ_per_mol": {"ωB97M-V": 64.5, "PBE0-D3(BJ)": 77.4, "r²SCAN-D4": 72.6, "LC-ωPBE-D3(BJ)": 91.1, "CCSD(T)": 73.7, "ωB97M-V in C-PCM": 56.8}, "energy_without_thermal_terms_by_ωB97M-V_kJ_per_mol": 14.9, "centre": "Si1", "centre's_charge": 1.06, "centre's_neighbours": [{"atoms": "Si1–Si2", "group": "SiH₃, which leaves", "length_ang": 4.144, "bond_order": 0, "charge": -0.3}, {"atoms": "Si1–F3", "group": "F", "length_ang": 1.684, "bond_order": 0.51, "charge": -0.65, "hydrogen_bonds_accepted": 0, "angle_from_the_leaving_atom": 94}, {"atoms": "Si1–O5", "group": "OH₂", "length_ang": 2.257, "bond_order": 0.24, "charge": -0.75, "hydrogen_bonds_accepted": 0, "angle_from_the_leaving_atom": 86}, {"atoms": "Si1–H6", "group": "H", "length_ang": 1.477, "bond_order": 0.91, "charge": -0.19, "angle_from_the_leaving_atom": 165}, {"atoms": "Si1–H7", "group": "H", "length_ang": 1.475, "bond_order": 0.91, "charge": -0.19, "angle_from_the_leaving_atom": 68}, {"atoms": "Si1–H8", "group": "H", "length_ang": 1.473, "bond_order": 0.91, "charge": -0.19, "angle_from_the_leaving_atom": 52}]}, {"point": "saddle 2", "what": "Between the two ends of its descents, H12 moves from O4 to Si2.", "unstable_mode_per_cm": "684i", "that_mode_mostly_changes": ["Si2–H12", "O4–H12"], "free_energy_at_25_C_kJ_per_mol": {"ωB97M-V": 64.5, "PBE0-D3(BJ)": 72.8, "r²SCAN-D4": 63.4, "LC-ωPBE-D3(BJ)": 84.7, "CCSD(T)": 74.0, "ωB97M-V in C-PCM": 57.5}, "energy_without_thermal_terms_by_ωB97M-V_kJ_per_mol": 25.3, "centre": "Si1", "centre's_charge": 1.05, "centre's_neighbours": [{"atoms": "Si1–Si2", "group": "SiH₃, which leaves", "length_ang": 4.35, "bond_order": 0, "charge": -0.1}, {"atoms": "Si1–F3", "group": "F", "length_ang": 1.719, "bond_order": 0.47, "charge": -0.67, "hydrogen_bonds_accepted": 0, "angle_from_the_leaving_atom": 140}, {"atoms": "Si1–O4", "group": "OH₂", "length_ang": 2.048, "bond_order": 0.33, "charge": -0.74, "hydrogen_bonds_accepted": 1, "angle_from_the_leaving_atom": 41}, {"atoms": "Si1–H6", "group": "H", "length_ang": 1.48, "bond_order": 0.91, "charge": -0.2, "angle_from_the_leaving_atom": 125}, {"atoms": "Si1–H7", "group": "H", "length_ang": 1.479, "bond_order": 0.9, "charge": -0.2, "angle_from_the_leaving_atom": 64}, {"atoms": "Si1–H8", "group": "H", "length_ang": 1.481, "bond_order": 0.9, "charge": -0.21, "angle_from_the_leaving_atom": 70}], "other_changing_bonds": [{"atoms": "Si2–H12", "length_ang": 1.947, "bond_order": 0.44}, {"atoms": "O4–H12", "length_ang": 1.153, "bond_order": 0.48}], "other_imaginary_modes_counted_as_real_per_cm": ["46i"]}, {"point": "the products' complex", "molecules": "SiH₄OF⁻ + SiH₄ + H₂O", "free_energy_at_25_C_kJ_per_mol": {"ωB97M-V": -51.7, "PBE0-D3(BJ)": -26.4, "r²SCAN-D4": -39.3, "LC-ωPBE-D3(BJ)": -34.3, "CCSD(T)": -44.0, "ωB97M-V in C-PCM": -55.1}, "energy_without_thermal_terms_by_ωB97M-V_kJ_per_mol": -99.9, "centre": "Si1", "centre's_charge": 1.08, "centre's_neighbours": [{"atoms": "Si1–Si2", "group": "SiH₄, which leaves", "length_ang": 4.101, "bond_order": 0, "charge": 0.57}, {"atoms": "Si1–F3", "group": "F", "length_ang": 1.797, "bond_order": 0.4, "charge": -0.72, "hydrogen_bonds_accepted": 0}, {"atoms": "Si1–O5", "group": "OH", "length_ang": 1.821, "bond_order": 0.51, "charge": -0.93, "hydrogen_bonds_accepted": 1}, {"atoms": "Si1–H6", "group": "H", "length_ang": 1.495, "bond_order": 0.89, "charge": -0.23}, {"atoms": "Si1–H7", "group": "H", "length_ang": 1.495, "bond_order": 0.87, "charge": -0.24}, {"atoms": "Si1–H8", "group": "H", "length_ang": 1.49, "bond_order": 0.88, "charge": -0.23}]}], "barrier": {"at_25_C_kJ_per_mol": {"ωB97M-V": 71.1, "PBE0-D3(BJ)": 83.6, "r²SCAN-D4": 79.5, "LC-ωPBE-D3(BJ)": 97.7, "CCSD(T)": 75.7, "ωB97M-V in C-PCM": 68.0}, "range_over_the_methods_kJ_per_mol": 29.7, "that_range_as_percent_of_ωB97M-V's_barrier": 42, "by_ωB97M-V_it_runs": "from the separate reactants to held point 2", "its_parts_by_ωB97M-V_kJ_per_mol": {"energy_in_a_vacuum": -39.5, "the_continuum": 70.8, "zero_point_energy": 0.2, "thermal_enthalpy": 3.0, "minus_T_times_entropy": 36.5}, "the_same_rise_by_the_structures'_B3LYP-D4_kJ_per_mol": 97.9}, "rates": [{"celsius": 25, "barrier_by_ωB97M-V_kJ_per_mol": 71.1, "log10_of_the_rate_per_second_with_1_mol_per_L_of_etchant": {"ωB97M-V": 0.3, "PBE0-D3(BJ)": -1.9, "r²SCAN-D4": -1.1, "LC-ωPBE-D3(BJ)": -4.3, "CCSD(T)": -0.5, "ωB97M-V in C-PCM": 0.9}, "log10_of_the_dilute_rate_constant_from_the_separate_reactants_by_ωB97M-V_L_per_mol_s": 0.3}, {"celsius": 80, "barrier_by_ωB97M-V_kJ_per_mol": 78.4, "log10_of_the_rate_per_second_with_1_mol_per_L_of_etchant": {"ωB97M-V": 1.3, "PBE0-D3(BJ)": -0.6, "r²SCAN-D4": 0.0, "LC-ωPBE-D3(BJ)": -2.6, "CCSD(T)": 0.6, "ωB97M-V in C-PCM": 1.8}}], "net_reaction": {"about": "That bond's reaction with the neutral reagent, between separate molecules in the continuum with no explicit water, each at 1 mol/L but for water, which is pure. Against eight measured equilibria, ωB97M-V's net reactions are 28 kJ/mol (109%) too favourable for the four in which HF replaces a borate's OH, and 6 (47%) off on average for the rest. Against the NBS tables (Wagman et al., J. Phys. Chem. Ref. Data 11, Suppl. 2, 1982), ωB97M-V in SMD hydrates a lone HF 14 kJ/mol (43%) too weakly, and a water 4 kJ/mol (16%) too strongly, which by itself makes the side with HF too high.", "smiles": "F + [SiH3][SiH3] >> F[SiH3] + [SiH4]", "free_energy_at_25_C_kJ_per_mol": {"ωB97M-V": -116.2, "PBE0-D3(BJ)": -93.1, "r²SCAN-D4": -108.8, "LC-ωPBE-D3(BJ)": -101.3, "CCSD(T)": -111.1, "ωB97M-V in C-PCM": -117.5}, "energy_without_thermal_terms_by_ωB97M-V_kJ_per_mol": -111.5}, "other_saddles_or_held_points": {"about": "These are the structures' own B3LYP-D4 energies, with no thermal terms, above the reactants' complex. None is on the paths above.", "list": [{"between": ["the reactants' complex", "intermediate 2"], "is_a_saddle": true, "energy_kJ_per_mol": 85.7, "changing_bonds_ang": ["Si–Si 2.84"]}, {"between": ["the products' complex", "intermediate 1"], "is_a_saddle": true, "energy_kJ_per_mol": 93.9, "changing_bonds_ang": ["Si–Si 3.60", "Si–H 1.76", "O–H 1.35"]}]}, "starts_in_the_search": 9703, "doubts": ["Some of these results are doubtful; see the notes after them."], "series": ["Si–SiH₃, with H or SiH₃ on the centre, in which what changes is the number of SiH₃ groups on the centre", "Si–SiH₃, with H or OH on the centre, in which what changes is the number of OH groups on the centre", "Si–SiH₃, with H or F on the centre, in which what changes is the number of F groups on the centre", "MH₃–M′H₃, in which what changes is the elements M and M′", "Si–SiH₃, with H or NH₂ on the centre, in which what changes is the number of NH₂ groups on the centre", "SiH₃–SiH₃ with each etchant"], "structures_ang": {"the separate cluster": ["Si 0.959 0.636 -0.232", "Si -0.959 -0.636 0.233", "H 0.786 1.385 -1.506", "H 1.211 1.614 0.860", "H 2.148 -0.247 -0.360", "H -1.225 -1.594 -0.873", "H -0.777 -1.407 1.492", "H -2.143 0.249 0.387"], "the reactants' complex": ["Si -0.632 -0.913 -1.129", "Si -1.234 1.320 -0.755", "F 0.809 0.467 1.013", "O 3.089 0.266 -0.112", "O -0.441 -0.747 2.877", "H -1.450 -1.483 -2.242", "H 0.788 -1.048 -1.542", "H -0.886 -1.769 0.057", "H -1.802 1.540 0.598", "H -0.113 2.261 -1.001", "H -2.311 1.705 -1.720", "H 2.184 0.333 0.323", "H 2.928 -0.234 -0.926", "H -0.977 -1.418 2.429", "H 0.049 -0.280 2.132"], "saddle 1": ["Si 0.659 -1.517 0.254", "Si 1.849 0.345 -0.546", "F 0.136 -0.267 1.752", "O -1.624 1.507 1.081", "O -1.976 0.856 -1.581", "H 1.075 -2.487 -0.876", "H -0.808 -1.613 0.006", "H 1.232 -2.328 1.366", "H 3.145 0.482 0.185", "H 1.141 1.645 -0.385", "H 2.205 0.228 -1.991", "H -0.959 0.823 1.380", "H -2.423 1.327 1.597", "H -1.869 1.090 -0.627", "H -1.783 -0.093 -1.614"], "intermediate 1": ["Si -1.386 -1.162 0.150", "Si -0.331 -0.122 -1.673", "F -1.603 0.567 1.003", "O 0.655 1.782 1.499", "O 2.652 -0.049 0.968", "H -2.876 -1.243 0.200", "H -0.597 -1.528 1.362", "H -1.211 -2.556 -0.527", "H -0.963 -0.559 -2.954", "H 1.092 -0.574 -1.752", "H -0.297 1.369 -1.701", "H 0.703 2.539 0.897", "H -0.223 1.355 1.308", "H 2.455 -0.425 0.097", "H 1.930 0.607 1.124"], "held point 1": ["Si 0.960 -1.155 1.364", "Si 1.106 1.908 -0.906", "F 1.225 -2.443 2.347", "O -1.967 0.694 -0.242", "O -2.321 -1.920 -1.060", "H -0.114 -0.373 2.004", "H 2.240 -0.421 1.299", "H 0.562 -1.717 0.059", "H 0.846 2.981 -1.963", "H 2.304 1.259 -1.594", "H 1.897 2.789 0.058", "H -2.091 0.760 0.718", "H -1.017 0.988 -0.388", "H -1.465 -2.358 -0.940", "H -2.166 -0.993 -0.756"], "intermediate 2": ["Si -1.700 1.257 0.696", "Si -0.055 -2.226 0.372", "F -1.404 1.212 -0.914", "O 2.225 0.216 0.106", "O 1.312 1.885 -1.907", "H -2.338 -0.018 1.071", "H -0.413 1.474 1.383", "H -2.618 2.399 0.901", "H -1.275 -2.328 -0.543", "H 0.469 -3.643 0.125", "H -0.789 -2.535 1.678", "H 1.668 1.291 -1.203", "H 3.036 -0.256 -0.138", "H 0.350 1.783 -1.824", "H 1.531 -0.511 0.198"], "held point 2": ["Si 1.063 -1.081 1.387", "Si -1.754 1.677 0.533", "F 1.292 -2.064 2.676", "O 0.801 0.798 -1.398", "O 0.254 -1.678 -2.475", "H 1.954 -1.579 0.319", "H 1.430 0.278 1.827", "H -0.361 -1.195 1.022", "H -2.636 2.927 0.512", "H -1.433 1.709 2.028", "H -2.892 0.659 0.622", "H 0.955 1.475 -2.075", "H 0.013 1.142 -0.866", "H 0.451 -0.789 -2.091", "H 0.862 -2.278 -2.019"], "intermediate 3": ["Si -0.094 -0.969 1.732", "Si 0.004 -0.704 -2.402", "F -0.225 -2.648 1.741", "O -0.038 2.181 -0.767", "O 0.156 1.274 1.741", "H 0.091 -0.746 3.180", "H -1.417 -0.638 1.170", "H 1.085 -0.833 0.859", "H 1.342 -1.445 -2.392", "H -0.808 -1.807 -1.723", "H -0.381 -1.059 -3.840", "H -0.032 1.342 -1.337", "H 0.756 2.667 -1.043", "H -0.522 1.731 2.264", "H 0.084 1.654 0.818"], "saddle 2": ["Si 1.033 -1.698 0.633", "Si -2.292 1.061 0.128", "F 1.683 -2.770 1.809", "O 0.318 -0.365 -0.748", "O 2.170 1.696 -1.041", "H 2.128 -1.897 -0.342", "H 1.036 -0.514 1.520", "H -0.226 -2.454 0.448", "H -2.214 2.539 0.464", "H -2.968 0.555 1.390", "H -3.489 1.080 -0.804", "H -0.663 0.156 -0.439", "H 0.132 -0.760 -1.617", "H 1.503 0.976 -0.949", "H 1.848 2.396 -0.454"], "the products' complex": ["Si -0.004 -0.687 1.698", "Si -0.146 -0.833 -2.397", "F 0.269 -2.450 1.482", "O 0.844 2.630 -0.050", "O -0.177 1.114 1.903", "H -0.499 -0.963 3.082", "H -1.001 -0.735 0.585", "H 1.443 -0.465 1.422", "H 1.034 -1.274 -1.616", "H -1.300 -1.720 -2.115", "H 0.176 -0.900 -3.846", "H -0.488 0.566 -2.044", "H 0.491 2.268 -0.876", "H -1.083 1.391 2.108", "H 0.443 2.058 0.665"]}, "notes_on_the_results": {"doubts": ["The highest point of the climb is held point 2, and no saddle, so the barrier is only a rough one."]}, "run_times": ["search by a learned potential (OrbMol-v2) plus a model of solvation (15 atoms): 781 s on 16 vCPUs (Intel Xeon).", "convergence of saddles, with the descents to their ends, by B3LYP-D4 in C-PCM water, in PySCF, 8 runs (15 atoms): 90 to 721 s each on 4 vCPUs (AMD EPYC, Intel Xeon).", "relaxation of the lowest candidates by B3LYP-D4 in C-PCM water, in PySCF, 10 runs (2 to 15 atoms): 12 to 327 s each on 4 vCPUs (AMD EPYC, Intel Xeon).", "vibrations by B3LYP-D4 in C-PCM water, in PySCF, 14 runs (2 to 15 atoms): 7 to 436 s each on 4 vCPUs (AMD EPYC).", "def2-TZVPD single points in PySCF, in four functionals in SMD water, and in ωB97M-V also in C-PCM and a vacuum, 19 runs (2 to 15 atoms): 11 to 208 s each on 4 vCPUs (AMD EPYC, Intel Xeon).", "search by a learned potential (OrbMol-v2) plus a model of solvation, 5 runs (2 to 8 atoms): 11 to 398 s each on 4 vCPUs (AMD EPYC)."]}